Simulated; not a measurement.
{"formula": "GaN", "space_group": "P6_3mc", "property": "relaxed structure and ground state", "method": {"name": "r²SCAN", "program": "dft", "in_general": "The crystal is relaxed with density functional theory in a plane-wave PAW code, using r²SCAN, a meta-GGA functional, with spin. DFT starts from a learned potential's guess (PET-MAD or PET-OMat) where that lies near the starting structure, and from the starting structure too where the guess goes far. A few collinear magnetic orders are tried wherever a moment survives, and the relaxation keeps the starting symmetry unless such an order lowers it. All this is at 0 K, for perfectly ordered crystals, without zero-point energy, spin–orbit coupling, a Hubbard U or long-range dispersion forces."}, "values": {"volume_Å3_per_atom": 11.37, "density_g_per_cm3": 6.11, "formation_energy_eV_per_atom": -0.653, "cohesive_energy_eV_per_atom": 4.47, "band_gap_eV": 2.35, "least_direct_gap_eV": 2.35, "magnetic_order": "none"}, "structure": {"cell": {"a": 3.183, "c": 5.183}, "sites": [["Ga", "2b", "1/3", "2/3", 0], ["N", "2b", "1/3", "2/3", 0.3769]], "relaxed_in": "r²SCAN", "starting_structure": "a calculated one from the Materials Project", "before_relaxation": {"space_group": "P6_3mc", "cell": {"a": 3.189, "c": 5.192}, "sites": [["Ga", "2b", "1/3", "2/3", 0], ["N", "2b", "1/3", "2/3", 0.3768]]}}, "notes_on_the_results": {"notes": ["Relaxed GaN: space group P6_3mc, 4 atoms in the primitive cell, 11.37 Å³ per atom, 6.11 g/cm³", "Neighbours: Ga has 4 N at 1.95 Å [GaN₄ tetrahedron]. N has 4 Ga at 1.95 Å. The shortest Ga–Ga distance is 3.18 Å.", "Formation energy: −0.653 eV per atom, from α-Ga (space group Cmce) and N₂ molecules.", "Magnetism: no moments survive from a start with parallel spins.", "Band gap (r²SCAN): 2.35 eV, direct, at Γ."]}, "run_times": {"this_calculation": ["r²SCAN single point, 2 runs (4 atoms): 9 s (1,008 k-points) and 16 s (245 k-points, spin-polarised) on 4 vCPUs (Intel Xeon).", "r²SCAN relaxation (4 atoms, 245 k-points, 4 steps): 16 s on 4 vCPUs (Intel Xeon).", "r²SCAN single point with band energies, 2 runs (4 atoms, 245 k-points): 5 s (bands at 3 k-points) and 13 s (bands at 125 k-points) on 4 vCPUs (Intel Xeon).", "Together these used 3.9 vCPU-minutes."]}}